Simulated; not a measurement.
{"formula": "Al2SbAs", "space_group": "P-4m2", "property": "a dopant's or impurity's charge states, levels and formation energy", "of": {"defect": "W on Al's site"}, "series": ["Guests on Al's site in Al2SbAs (P-4m2)", "W on Al's site in different crystals"], "results": {"r²SCAN+rVV10": {"method": {"name": "r²SCAN+rVV10 supercell at one k-point, searched from several starting structures in PBEsol, corrected for its size, and set against HSE06's band edges, with the energies of the states that are stable or nearly so from a larger supercell of 96 atoms at four k-points", "program": "VASP 6.6.1 for the supercells and the alignment of the band edges, and our DFT code for the host's permittivities, gap in HSE06 and competing phases, with our own scripts for the search, the relaxations and the size correction", "known_error": "As it's run here, against 33 measured levels of 4d and 5d metals on a site (21 in Si or Ge), this method was 0.18 eV off on average, or 14% of the gap (35% at worst), and mostly too high, where guessing mid-gap is 26% off. Any that it didn't find in the gap (5) count as at its edge. That passed our mark. The tests of the method as it's run here weren't blind: the calculation, and our rules for which values count, were refined after results on those cases had been seen, though nothing was fitted to them. Formation energies were checked only for 8 interstitial 3d metals in Si, and were 0.43 eV (16%) from measured ones on average, and mostly too low.", "formation_energies": "They are VASP's, all lowered by 0.02 eV, which is our DFT code's difference from it on single points at a charge of +1, each with its own elements. That is because VASP's PAW files here are lighter."}, "values": {"host_band_gap_in_HSE06_eV": 1.33, "stable_charges": [1, 0], "transition_levels": [{"charges": "+1/0", "above_valence_band_eV": 0.91, "below_conduction_band_eV": 0.42}], "formation_energy_with_fermi_level_at_valence_band_top_eV": {"+2": 2.97, "+1": 2.67, "0": 3.58, "-1": 5.09, "-2": 7.05}, "formation_energy_with_fermi_level_in_mid_gap_eV": 3.33, "growth_for_these_energies": {"favours_the_defect": "most", "chemical_potentials_from_elements_at_0_K_eV": {"W": 0.0, "Al": -0.48}, "in_equilibrium_with": ["the phases into which the crystal would decompose, in its place", "elemental Sb", "elemental W", "solid AlSb from the Materials Project"]}, "unpaired_electrons": {"+1": 2, "0": 3}, "capture_of_a_carrier": {"check_of_the_relaxation_energy": {"method": "r²SCAN+rVV10 in VASP, on its own structures, corrected for each cell's size", "in_the_first_supercell_at_one_k_point_eV": 0.2, "in_96_atoms_with_four_k_points_eV": 0.18}, "charge_before": 0, "captures": "hole", "zero_phonon_line_eV": 0.91, "relaxation_energy_eV": 0.2, "mean_phonon_energy_meV": 25, "huang_rhys_factor": 8.0, "classical_barrier_to_nonradiative_capture_eV": 0.62, "emission_peak_if_radiative_eV": 0.71, "emission_width_at_300_K_eV": 0.25}}, "bader_charges": {"method": "Bader's partition of r²SCAN+rVV10's density in our DFT code, on VASP's structures and spins, in units of e. They are usually much smaller than formal charges.", "by_the_cell's_charge": {"+1": {"guest": 0.79, "atom_that_it_replaces": 1.99, "nearest_neighbours": [{"element": "Sb", "count": 2, "mean_charge": -1.38, "in_the_perfect_crystal": -1.91}, {"element": "As", "count": 2, "mean_charge": -1.67, "in_the_perfect_crystal": -2.06}]}, "0": {"guest": 0.69, "atom_that_it_replaces": 1.99, "nearest_neighbours": [{"element": "Sb", "count": 2, "mean_charge": -1.46, "in_the_perfect_crystal": -1.91}, {"element": "As", "count": 2, "mean_charge": -1.79, "in_the_perfect_crystal": -2.06}]}}}, "second_code": {"method": "Our DFT code repeated the stable states in r²SCAN+rVV10 as single points on VASP's structures and spins, with its own PAW files and its own energies of the elements. It then searched each for a lower electronic state, with the spin free and the atoms held. The structures, the band edges, any change in a larger supercell and any hydrogen-like estimate are taken from the first calculation, so those aren't checked.", "levels_above_valence_band": {"(+1/0)": {"VASP_eV": 0.91, "dft_eV": 0.91, "difference_as_percent_of_the_gap": 0.4}}, "formation_energy_from_the_elements_in_mid_gap": {"VASP_eV": 3.83, "dft_eV": 3.81, "difference_as_percent": -0.4}, "search_by_charge": {"+1": "It found no state more than 0.05 eV lower.", "0": "It found no state more than 0.05 eV lower."}}}, "HSE06": {"method": {"name": "HSE06 supercell at one k-point, with the atoms relaxed from where r²SCAN+rVV10 left them after a search in PBEsol, and corrected for its size, with r²SCAN+rVV10's changes of energy in a larger supercell of 96 atoms at four k-points", "program": "Our DFT code, after the semilocal runs in VASP 6.6.1, with our own scripts for the search, the relaxations and the size correction", "known_error": "As it's run here, against 33 measured levels of 4d and 5d metals on a site (21 in Si or Ge), this method was 0.12 eV off on average, or 10% of the gap (32% at worst), and mostly too high, where guessing mid-gap is 26% off. Any that it didn't find in the gap (6) count as at its edge. That passed our mark. The tests of the method as it's run here weren't blind: the calculation, and our rules for which values count, were refined after results on those cases had been seen, though nothing was fitted to them."}, "values": {"host_band_gap_eV": 1.34, "stable_charges": [1, 0], "transition_levels": [{"charges": "+1/0", "above_valence_band_eV": 0.76, "below_conduction_band_eV": 0.59}], "capture_of_a_carrier": {"check_of_the_relaxation_energy": {"method": "r²SCAN+rVV10 in VASP, on its own structures, corrected for each cell's size", "in_the_first_supercell_at_one_k_point_eV": 0.2, "in_96_atoms_with_four_k_points_eV": 0.18}, "charge_before": 0, "captures": "hole", "zero_phonon_line_eV": 0.76, "relaxation_energy_eV": 0.22, "mean_phonon_energy_meV": 26, "huang_rhys_factor": 8.2, "classical_barrier_to_nonradiative_capture_eV": 0.34, "emission_peak_if_radiative_eV": 0.54, "emission_width_at_300_K_eV": 0.26}}}, "DD-RSH-CAM": {"method": {"name": "DD-RSH-CAM supercell at one k-point, with the atoms relaxed from where r²SCAN+rVV10 left them after a search in PBEsol, and corrected for its size, with r²SCAN+rVV10's changes of energy in a larger supercell of 96 atoms at four k-points", "program": "Our DFT code, after the semilocal runs in VASP 6.6.1, with our own scripts for the search, the relaxations and the size correction", "known_error": "As it's run here, against 31 measured levels of 4d and 5d metals on a site (21 in Si or Ge), this method was 0.17 eV off on average, or 13% of the gap (32% at worst), and mostly too high, where guessing mid-gap is 25% off. Any that it didn't find in the gap (6) count as at its edge. That passed our mark. It gave no value for 2 more. The tests of the method as it's run here weren't blind: the calculation, and our rules for which values count, were refined after results on those cases had been seen, though nothing was fitted to them."}, "values": {"host_band_gap_eV": 1.42, "stable_charges": [1, 0], "transition_levels": [{"charges": "+1/0", "above_valence_band_eV": 0.74, "below_conduction_band_eV": 0.68}], "capture_of_a_carrier": {"check_of_the_relaxation_energy": {"method": "r²SCAN+rVV10 in VASP, on its own structures, corrected for each cell's size", "in_the_first_supercell_at_one_k_point_eV": 0.2, "in_96_atoms_with_four_k_points_eV": 0.18}, "charge_before": 0, "captures": "hole", "zero_phonon_line_eV": 0.74, "relaxation_energy_eV": 0.23, "mean_phonon_energy_meV": 26, "huang_rhys_factor": 8.9, "classical_barrier_to_nonradiative_capture_eV": 0.29, "emission_peak_if_radiative_eV": 0.51, "emission_width_at_300_K_eV": 0.27}}}}, "formation_energy_from_the_elements_in_mid_gap": {"about": "The guest comes from its element at 0 K, and any atom that it replaces returns to its own, so no compound limits their chemical potentials. The Fermi level is in the middle of HSE06's gap, and each method has its own lowest charge there. The elements have r²SCAN's structures and magnetic orders in each method, but for weak moments and moves worth under 0.05 eV, and any change that r²SCAN found in a larger supercell is added in each. Unless it's noted otherwise, the r²SCAN and rev-vdW-DF2 values are VASP's, shifted by our DFT code's difference from it on single points in r²SCAN. The HSE06 value comes from the same code and supercells as its levels, with no dispersion forces. The rev-vdW-DF2 value comes from single points in VASP on r²SCAN's structures and spins, at each charge within 0.5 eV of the lowest in r²SCAN. HSE06's and rev-vdW-DF2's formation energies haven't been checked against measurements. HSE06's value rests on elemental W, and a hybrid is poorly suited to a metal with partly filled d bands.", "r²SCAN+rVV10": {"program": "VASP, shifted towards our DFT code", "charge": 1, "energy_eV": 3.81}, "HSE06": {"program": "our DFT code", "charge": 1, "energy_eV": 3.96, "by_charge_with_fermi_level_at_valence_band_top_eV": {"+1": 3.29, "0": 4.05}}, "rev-vdW-DF2": {"program": "VASP, shifted towards our DFT code", "charge": 1, "energy_eV": 3.97}, "agreement": {"on_the_sign": "they agree", "spread_eV": 0.16, "spread_as_percent_of_the_mean_size": 4}}, "explaining_quantities": {"about": "These are for the first supercell, and the charges that came out stable, except those whose energy is only an estimate. Each functional relaxes from the last one's structure, and stops once it's predicted to gain under 8 meV more (16 in r²SCAN, after its first step), so distances may be a few hundredths of an Å off its own minimum, or still the last one's. One k-point can split bonds that should be equal, by as much as 6% for a soft centre in a narrow gap, and so a splitting of that size doesn't show a real distortion. A guest's move off its site may be false too. Orbitals are Kohn–Sham ones at the supercell's one k-point, which misses the band edges, and count from that functional's own valence-band top with no correction for the cell's charge, so they aren't transition levels. The nearest atoms needn't all be bonded.", "host_band_edges_on_r²SCAN+rVV10's_structure_with_the_mean_potentials_aligned": {"r²SCAN+rVV10": {"valence_band_top_eV": 0.0, "conduction_band_bottom_eV": 1.02}, "HSE06": {"valence_band_top_eV": -0.25, "conduction_band_bottom_eV": 1.08}}, "host_static_permittivity_in_r²SCAN_principal_values": [11.1, 11.1, 11.2], "r²SCAN+rVV10": {"moments_and_shares": "within VASP's atomic spheres", "nearest_atoms_of_the_replaced_atom_Å": {"As": [2.49, 2.5], "Sb": [2.63, 2.63]}, "by_charge": {"+1": {"nearest_atoms_Å": {"As": [2.49, 2.5], "Sb": [2.65, 2.65]}, "guest_off_its_site_Å": 0.09, "largest_move_of_a_host_atom_Å": 0.06, "the_cell's_moment_μB": 2, "moment_on_the_guest_μB": 1.7, "highest_filled_orbital": {"eV": -0.25, "percent_on_the_guest": 41}, "lowest_empty_orbital": {"eV": 0.89, "percent_on_the_guest": 61}}, "0": {"nearest_atoms_Å": {"As": [2.52, 2.52], "Sb": [2.68, 2.69]}, "guest_off_its_site_Å": 0.22, "largest_move_of_a_host_atom_Å": 0.2, "the_cell's_moment_μB": 3, "moment_on_the_guest_μB": 2.26, "highest_filled_orbital": {"eV": 0.6, "percent_on_the_guest": 61}, "lowest_empty_orbital": {"eV": 1.19, "percent_on_the_guest": 54}}}}, "HSE06": {"moments_and_shares": "Hirshfeld's and Voronoi's, in our DFT code", "nearest_atoms_of_the_replaced_atom_Å": {"As": [2.5, 2.5], "Sb": [2.62, 2.62]}, "by_charge": {"+1": {"nearest_atoms_Å": {"As": [2.48, 2.49], "Sb": [2.65, 2.65]}, "guest_off_its_site_Å": 0.11, "largest_move_of_a_host_atom_Å": 0.06, "the_cell's_moment_μB": 2, "moment_on_the_guest_μB": 1.69, "highest_filled_orbital": {"eV": -0.33, "percent_on_the_guest": 12}, "lowest_empty_orbital": {"eV": 1.21, "percent_on_the_guest": 37}}, "0": {"nearest_atoms_Å": {"As": [2.51, 2.51], "Sb": [2.68, 2.68]}, "guest_off_its_site_Å": 0.25, "largest_move_of_a_host_atom_Å": 0.2, "the_cell's_moment_μB": 3, "moment_on_the_guest_μB": 2.29, "highest_filled_orbital": {"eV": 0.48, "percent_on_the_guest": 35}, "lowest_empty_orbital": {"eV": 1.52, "percent_on_the_guest": 29}}}}, "DD-RSH-CAM": {"moments_and_shares": "Hirshfeld's and Voronoi's, in our DFT code", "nearest_atoms_of_the_replaced_atom_Å": {"As": [2.5, 2.5], "Sb": [2.62, 2.62]}, "by_charge": {"+1": {"nearest_atoms_Å": {"As": [2.48, 2.49], "Sb": [2.65, 2.65]}, "guest_off_its_site_Å": 0.11, "largest_move_of_a_host_atom_Å": 0.06, "the_cell's_moment_μB": 2, "moment_on_the_guest_μB": 1.77, "highest_filled_orbital": {"eV": -0.37, "percent_on_the_guest": 5}, "lowest_empty_orbital": {"eV": 1.29, "percent_on_the_guest": 36}}, "0": {"nearest_atoms_Å": {"As": [2.52, 2.52], "Sb": [2.68, 2.68]}, "guest_off_its_site_Å": 0.25, "largest_move_of_a_host_atom_Å": 0.21, "the_cell's_moment_μB": 3, "moment_on_the_guest_μB": 2.37, "highest_filled_orbital": {"eV": 0.37, "percent_on_the_guest": 32}, "lowest_empty_orbital": {"eV": 1.6, "percent_on_the_guest": 28}}}}}, "structure": {"host": {"relaxed_in": "r²SCAN+rVV10", "relaxed_by": "our DFT code", "cell": {"a": 4.179, "c": 5.918}, "sites": [["Al", "2g", 0, 0.5, 0.2691], ["Sb", "1a", 0, 0, 0], ["As", "1c", 0.5, 0.5, 0.5]], "starting_structure": "an ordered model of a disordered alloy, made by putting other elements into a structure from the Materials Project or the Crystallography Open Database and relaxing it with the learned potential PET-OMat"}, "defect_in_r²SCAN+rVV10": {"supercell_vectors_Å": [[-4.179, -8.358, -5.918], [4.179, -8.358, 5.918], [-8.358, 4.179, 5.918]], "the_16_nearest_atoms_from_the_guest_by_charge_Å": {"+1": [["As", -2.14, 0.0, 1.29], ["As", 2.13, -0.01, 1.3], ["Sb", 0.01, -2.07, -1.66], ["Sb", 0.01, 2.07, -1.66], ["Al", -2.1, 2.12, 2.65], ["Al", -2.1, -2.13, 2.65], ["Al", 2.09, 2.12, 2.67], ["Al", 2.09, -2.13, 2.67], ["Al", -0.01, 4.18, -0.04], ["Al", 0.0, -4.19, -0.04], ["Al", 4.23, 0.0, -0.11], ["Al", -4.24, 0.0, -0.12], ["Al", -2.12, 2.07, -3.29], ["Al", -2.12, -2.07, -3.28], ["Al", 2.12, 2.07, -3.3], ["Al", 2.12, -2.07, -3.3]], "0": [["As", 2.24, -0.01, 1.16], ["As", -2.27, -0.01, 1.1], ["Sb", -0.06, -2.01, -1.77], ["Sb", -0.06, 2.01, -1.78], ["Al", 2.07, 2.09, 2.52], ["Al", 2.08, -2.11, 2.51], ["Al", -2.16, 2.08, 2.48], ["Al", -2.16, -2.1, 2.48], ["Al", -0.06, 4.14, -0.19], ["Al", -0.02, -4.15, -0.2], ["Al", 4.27, 0.0, -0.23], ["Al", -4.36, 0.0, -0.23], ["Al", 2.04, -2.07, -3.39], ["Al", 2.04, 2.07, -3.39], ["Al", -2.14, 2.07, -3.4], ["Al", -2.15, -2.08, -3.4]]}}}, "notes": {"on all the methods": ["Charges from +3 to −3 were calculated, in a supercell of 48 atoms whose images lie 11.1 Å apart. There, at one mean-value k-point, away from Γ, VASP relaxed 60 defect structures with PBEsol, and then, with r²SCAN+rVV10, the best at each charge that the defect held. A relaxation stops, often at its first step in the second functional, once it is predicted to gain under 4 meV more in the first or 8 meV in the second (16 after its first step), and that gain is counted. One that runs out of steps may have up to 50 meV left. The size correction (after Kumagai and Oba) uses a static permittivity of 11.1 to 11.2 by axis. Of the structures in PBEsol, 16 began from random distortions, at charges of +2, +1, 0 and −1. Where PBEsol left other forms near the best there, the lowest few were relaxed in r²SCAN+rVV10 too. Last, five in PBEsol began from the best structure of a nearby charge. That stage found no clearly lower state that is counted.", "Only the nearest neighbours are listed, so longer bonds may be left out.", "Every value leaves out spin–orbit coupling, which in r²SCAN+rVV10 narrows the host's gap by 0.17 eV (17%). It is strong in the 5d shell of W, so any level or spin that involves that shell is less sure.", "The host was relaxed with its symmetry kept. On a coarser k-mesh that both codes took, VASP's gap with the supercell's PAW files differs from our DFT code's in HSE06 by +0.025 eV (+1.9%), and in DD-RSH-CAM by +0.101 eV (+7.2%). The conduction-band bottom is set by our DFT code's gap, so depths below it from VASP's cells would change by as much against VASP's own.", "DD-RSH-CAM's share of exact exchange comes from the electronic permittivity in r²SCAN, and wasn't made self-consistent. Fitted to the screening in the random-phase approximation on r²SCAN's bands, its inverse range is 1.17 Å⁻¹.", "The search can still miss a lower structure. In 91 settled defects of a random sample, twelve further random starting structures at each charge that they held lowered the least energy at some Fermi level by over 0.1 eV in 11, in r²SCAN's first supercell. The median of those falls was 0.4 eV (17% of the gap), and the largest 1.9 eV. Counting unstable charges too, 27 of 424 states fell by over 0.1 eV. This record's values include no such further random structures.", "To scale any error here, 0.1 eV is 7.5% of this crystal's gap in HSE06. The tests and other runs of ours that the methods' notes cite mostly used earlier builds of the programs."], "on r²SCAN+rVV10": ["Aligned by the mean electrostatic potential, HSE06's valence-band top lies 0.25 eV below r²SCAN+rVV10's, and its conduction-band bottom 0.06 eV above r²SCAN+rVV10's, whose gap is 1.02 eV with the supercell's settings. Unless it is said below, a deep level stays put while those edges move, so its depth changes by that edge's shift.", "With r²SCAN+rVV10, VASP also relaxed the states that are stable or nearly so in a larger supercell, of 96 atoms whose images lie 14.5 Å apart, and corrected them likewise. That changed their energies by +0.04 eV at +1, +0.08 eV at 0 and +0.10 eV at −1. In that cell they and the perfect crystal were last relaxed with four k-points in place of one, which by itself changed their energies by up to 0.05 eV. The results include those changes, while the structures and the relaxation that follows a capture are the first cell's. Any other charge takes the change of the nearest one that was repeated. Counting from the valence-band top, the first cell alone gave (+1/0) at 0.86 eV.", "No negative state was found to be stable in the gap (though the crossing (0/−1) lies only 0.19 eV inside the conduction band).", "At a charge of +1, with two unpaired electrons and 87% of the atoms' spin on one W, it has 2 As at 2.50 Å and 2 Sb at 2.65 Å, where Al had 2 As at 2.50 Å and 2 Sb at 2.63 Å. At a charge of 0, with three unpaired electrons and 86% of the atoms' spin on one W, it has 2 As at 2.52 Å and 2 Sb at 2.68 Å, where Al had 2 As at 2.50 Å and 2 Sb at 2.63 Å.", "These energies put the crystal 37 meV per atom above its competing phases of other formulas, so it is taken as level with them, which narrows the chemical potentials' range or fixes them.", "At a charge of 0 the defect can capture a hole from the valence-band top, which frees 0.91 eV. The atoms then move, by 3.1 amu^½ Å in mass-weighted distance, and give 0.20 eV to phonons, so the emission peaks at 0.71 eV. Of that relaxation, 0.04 eV is the correction for the cell's size, mostly for the ions' polarisation beyond it. The motion and its forces are only those within the cell. By the forces that set off that motion, the phonons' mean energy is 25 meV, and so the Huang–Rhys factor is 8.0. That makes the band 0.17 eV wide at half its height in the cold, and 0.25 eV at 300 K. The two states' parabolas cross 0.62 eV up, which is the classical barrier to capture without light. Any error in HSE06's gap passes into these energies. Stiff modes rule the phonons' mean energy, so the Huang–Rhys factor is a lower bound. This isn't the light of a transition within W's own d or f shells, which wasn't calculated. In our tests of an earlier version of this method in GaN, emission peaks were 0.15 to 0.9 eV too low, or 4 to 26% of its gap.", "Where W has a partly filled d or f shell, its levels are less sure, since r²SCAN misplaces such a shell.", "With the Fermi level at the valence-band top, the formation energy is 9.22 eV at a charge of −3. By these runs that charge is never stable, and in a larger cell the defect may not keep it.", "The chemical potentials rest on energies at 0 K in r²SCAN+rVV10, by our DFT code, of the elements, the host and any competing phases, each relaxed within its symmetry and searched for lower magnetic states in small cells. Those phases were picked from lists of known and predicted crystals by earlier calculations and learned potentials' estimates, so one may have been missed. Unmeasured cells that seem to be only the host with a little of the guest weren't counted."], "on HSE06": ["Our DFT code then relaxed the perfect cell and nine of the defect's structures in HSE06, on the same lattice but without dispersion forces. The perfect cell's atoms moved by up to 0.01 Å, which gained 0.01 eV, and the defect's structures were given the same moves beforehand. The valence-band top and the gap of 1.34 eV are HSE06's by our DFT code for the crystal's own cell, whose atoms were relaxed likewise, but on a k-mesh and with its symmetry kept. That widened the gap by 0.01 eV.", "At each structure's end our DFT code searched for a lower electronic state, with the net spin free. The atoms were held in that search, so it can miss a state that is lower only once they have moved. For the states that count it found none more than 0.03 eV lower.", "With r²SCAN+rVV10, VASP also relaxed the states that are stable or nearly so in a larger supercell, of 96 atoms whose images lie 14.5 Å apart, and corrected them likewise. That changed their energies by +0.04 eV at +1, +0.08 eV at 0 and +0.10 eV at −1. In that cell they and the perfect crystal were last relaxed with four k-points in place of one, which by itself changed their energies by up to 0.05 eV. HSE06 wasn't run in that cell, and its energies at those charges are given the same changes. Any other charge takes the change of the nearest one that was repeated.", "As the Fermi level rises through the gap, the defect's charge goes from +1 to 0. (+1/0) lies 0.76 eV above the valence-band top and 0.59 eV below the conduction-band bottom. No negative state was found to be stable in the gap (though the crossing (0/−1) lies only 0.09 eV inside the conduction band).", "Counting from the valence-band top, the study from r²SCAN+rVV10's energies, in HSE06's gap of 1.33 eV on r²SCAN's structure, has (+1/0) at 0.91 eV.", "At a charge of +1, with two unpaired electrons and 84% of the atoms' spin on one W, it has 2 As at 2.48 Å and 2 Sb at 2.65 Å, where Al had 2 As at 2.50 Å and 2 Sb at 2.62 Å. At a charge of 0, with three unpaired electrons and 76% of the atoms' spin on one W, it has 2 As at 2.51 Å and 2 Sb at 2.68 Å, where Al had 2 As at 2.50 Å and 2 Sb at 2.62 Å.", "The defect's own relaxation in HSE06 gained 0.01 eV at +3, 0.01 eV at +2, 0.01 eV at +1, 0.01 eV at 0, 0.01 eV at −1, 0.01 eV at −2 and 0.02 eV at −3.", "At a charge of 0 the defect can capture a hole from the valence-band top, which frees 0.76 eV. The atoms then move, by 3.2 amu^½ Å in mass-weighted distance, and give 0.22 eV to phonons, so the emission peaks at 0.54 eV. Of that relaxation, 0.04 eV is the correction for the cell's size, mostly for the ions' polarisation beyond it. The motion and its forces are only those within the cell. By the forces that set off that motion, the phonons' mean energy is 26 meV, and so the Huang–Rhys factor is 8.2. That makes the band 0.18 eV wide at half its height in the cold, and 0.26 eV at 300 K. The two states' parabolas cross 0.34 eV up, which is the classical barrier to capture without light. Any error in HSE06's gap passes into these energies. Stiff modes rule the phonons' mean energy, so the Huang–Rhys factor is a lower bound. This isn't the light of a transition within W's own d or f shells, which wasn't calculated. This hybrid's light, as it's calculated here, wasn't checked against measurement.", "Where W has a partly filled d or f shell, its levels are less sure, since its starting structures and spins come from semilocal functionals, and a hybrid too can misplace such a shell."], "on DD-RSH-CAM": ["Our DFT code then relaxed the perfect cell and nine of the defect's structures in DD-RSH-CAM, on the same lattice but without dispersion forces. The perfect cell's atoms moved by up to 0.01 Å, which gained 0.00 eV, and the defect's structures were given the same moves beforehand. The valence-band top and the gap of 1.42 eV are DD-RSH-CAM's by our DFT code for the crystal's own cell, whose atoms were relaxed likewise, but on a k-mesh and with its symmetry kept. That widened the gap by 0.01 eV. DD-RSH-CAM's share of exact exchange falls from 100% at short range to 11% at long range, which is the inverse of the crystal's electronic permittivity, and is half way between at 0.4 Å.", "At each structure's end our DFT code searched for a lower electronic state, with the net spin free. The atoms were held in that search, so it can miss a state that is lower only once they have moved. For the states that count it found none more than 0.03 eV lower.", "With r²SCAN+rVV10, VASP also relaxed the states that are stable or nearly so in a larger supercell, of 96 atoms whose images lie 14.5 Å apart, and corrected them likewise. That changed their energies by +0.04 eV at +1, +0.08 eV at 0 and +0.10 eV at −1. In that cell they and the perfect crystal were last relaxed with four k-points in place of one, which by itself changed their energies by up to 0.05 eV. DD-RSH-CAM wasn't run in that cell, and its energies at those charges are given the same changes. Any other charge takes the change of the nearest one that was repeated.", "As the Fermi level rises through the gap, the defect's charge goes from +1 to 0. (+1/0) lies 0.74 eV above the valence-band top and 0.68 eV below the conduction-band bottom. No negative state was found to be stable in the gap (though the crossing (0/−1) lies only 0.04 eV inside the conduction band).", "Counting from the valence-band top, the study from r²SCAN+rVV10's energies, in HSE06's gap of 1.3 eV, has (+1/0) at 0.91 eV. That puts (+1/0) 0.42 eV below HSE06's conduction-band bottom.", "At a charge of +1, with two unpaired electrons and 87% of the atoms' spin on one W, it has 2 As at 2.49 Å and 2 Sb at 2.65 Å, where Al had 2 As at 2.50 Å and 2 Sb at 2.62 Å. At a charge of 0, with three unpaired electrons and 79% of the atoms' spin on one W, it has 2 As at 2.52 Å and 2 Sb at 2.68 Å, where Al had 2 As at 2.50 Å and 2 Sb at 2.62 Å, and lies 0.3 Å off the site.", "The defect's own relaxation in DD-RSH-CAM gained 0.01 eV at +3, 0.01 eV at +2, 0.01 eV at +1, 0.01 eV at 0, 0.01 eV at −1, 0.01 eV at −2 and 0.02 eV at −3.", "At a charge of 0 the defect can capture a hole from the valence-band top, which frees 0.74 eV. The atoms then move, by 3.4 amu^½ Å in mass-weighted distance, and give 0.23 eV to phonons, so the emission peaks at 0.51 eV. Of that relaxation, 0.04 eV is the correction for the cell's size, mostly for the ions' polarisation beyond it. The motion and its forces are only those within the cell. By the forces that set off that motion, the phonons' mean energy is 26 meV, and so the Huang–Rhys factor is 8.9. That makes the band 0.18 eV wide at half its height in the cold, and 0.27 eV at 300 K. The two states' parabolas cross 0.29 eV up, which is the classical barrier to capture without light. Any error in DD-RSH-CAM's gap passes into these energies. Stiff modes rule the phonons' mean energy, so the Huang–Rhys factor is a lower bound. This isn't the light of a transition within W's own d or f shells, which wasn't calculated. This hybrid's light, as it's calculated here, wasn't checked against measurement.", "Where W has a partly filled d or f shell, its levels are less sure, since its starting structures and spins come from semilocal functionals, and a hybrid too can misplace such a shell."]}, "run_times": ["HSE06 single point, with a search for lower states, in our DFT code, 2 runs (48 atoms): 190 to 367 s each on 8 vCPUs (AMD EPYC, Intel Xeon).", "HSE06 relaxation, with a search for lower states, in our DFT code, 10 runs (48 atoms): 83 to 913 s each on 8 vCPUs (AMD EPYC, Intel Xeon).", "HSE06 band edges of the host in our DFT code, 2 runs (4 atoms): 7 to 8 s each on 16 vCPUs (AMD EPYC).", "HSE06 relaxation of the host's own cell in our DFT code (4 atoms): 9 s on 8 vCPUs (AMD EPYC).", "DD-RSH-CAM single point, with a search for lower states, in our DFT code, 2 runs (48 atoms): 157 to 213 s each on 8 vCPUs (AMD EPYC).", "DD-RSH-CAM relaxation, with a search for lower states, in our DFT code, 10 runs (48 atoms): 157 to 1,075 s each on 8 vCPUs (AMD EPYC, Intel Xeon).", "DD-RSH-CAM band edges of the host in our DFT code, 2 runs (4 atoms): 8 to 14 s each on 16 vCPUs (AMD EPYC, Intel Xeon).", "DD-RSH-CAM relaxation of the host's own cell in our DFT code (4 atoms): 16 s on 8 vCPUs (Intel Xeon).", "HSE06 single point of a reference in our DFT code, 2 runs (1 atoms): 9 to 14 s each on 8 vCPUs (AMD EPYC).", "r²SCAN+rVV10 single point, with a search for lower states, in our DFT code, 3 runs (48 atoms): 30 to 100 s each on 8 vCPUs (AMD EPYC, Intel Xeon).", "r²SCAN+rVV10 single point of a reference in our DFT code, 2 runs (1 atoms): 4 to 9 s each on 8 vCPUs (AMD EPYC, Intel Xeon)."]}